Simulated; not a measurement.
{"formula": "Tm2S3", "space_group": "Ia-3", "property": "a lanthanide's 4f levels, the gap with them, and whether a valence holds", "method": {"name": "r²SCAN+U on the 4f shell, starting from the crystal as relaxed in r²SCAN", "program": "our DFT code", "settings": {"U": 5, "valence": 3}, "run_in": "r²SCAN+U, with Tm³⁺ and U = 5 eV", "in_general": "The crystal is recalculated, unmoved, with U on the 4f electrons, their spins usually parallel, without spin–orbit coupling or multiplets. Gaps are mostly too narrow: at U = 5 eV, EuO gets 0.3 eV in its measured cell, against 0.9 measured (Steeneken, arXiv:1203.6771), and less if relaxed without U. Trivalent ions' 4f levels lie too low against anions' states (empty ones by 1.5–2.5 eV in four oxides), widening Ce³⁺'s gaps. Our DFT code or VASP gives the states and their weights on the 4f shell, and our own scripts steer the shell to its valence and read the levels from those weights.", "caveats": ["This method tends to put a trivalent ion's 4f levels too low against an anion's states. At U = 5 eV, measured gaps put that error at 1.5 to 2.5 eV for the empty levels of four oxides. Filled levels seem at least as far off, and the error may be different beside other anions.", "The U of 5 eV was chosen here among published values, partly by the measured gaps of the lanthanides' sesquioxides, which may have included this crystal.", "Our PAW files hold the 4f electrons of Tm in the core, as those of a trivalent ion, so its 4f moments and levels are left out unless a method treats that shell by name."]}, "structure": {"cell": {"a": 12.488}, "sites": [["Tm", "8a", 0, 0, 0], ["Tm", "24d", 0.2981, 0, 0.25], ["S", "48e", 0.0892, 0.1434, 0.6335]], "relaxed_in": "r²SCAN", "starting_structure": "a measured one from the Crystallography Open Database"}, "values": {"band_gap_with_the_4f_electrons_by_r²SCAN+U_in_eV": 2.01, "position_of_the_highest_filled_4f_level_by_r²SCAN+U_in_eV": -4.5, "position_of_the_lowest_empty_4f_level_by_r²SCAN+U_in_eV": 2.1, "whether_the_4f_shell_keeps_its_valence_in_r²SCAN+U": true}, "notes_on_the_results": {"notes": ["4f levels: our DFT code calculated the crystal again in r²SCAN+U, with U − J = 5 eV on Tm's 4f electrons, which are in the valence, without spin–orbit coupling and without moving an atom. It started Tm as Tm³⁺, 4f¹², with all 4f spins parallel. Its U acts on the neutral atom's orbitals, made orthogonal to their neighbours'.", "The shell keeps that count. Its empty orbitals take 0.04 electrons more, by mixing with the neighbours' states.", "The highest filled 4f level is centred 4.5 eV below the top of the filled states that are less than half 4f, and the lowest empty one 2.1 eV above that top. This method tends to put a trivalent ion's 4f levels too low against an anion's states. At U = 5 eV, measured gaps put that error at 1.5 to 2.5 eV for the empty levels of four oxides. Filled levels seem at least as far off, and the error may be different beside other anions.", "Band gap with the 4f electrons: 2.01 eV, from states that are 0% 4f to states that are 99% 4f. Between the states that are less than half 4f, it is about 2.6 eV.", "The spin moment on Tm, by Hirshfeld's partition, is 2.00 μB, and the net spin moment 4.00 μB per formula unit. By Hund's rules the free ion has an orbital moment too, which is left out here, and which adds to the spin, for J = 6 and gJ = 7.00 μB.", "Which orbitals start filled was chosen by a search in PBEsol+U, which doesn't prove that no filling is lower.", "That search and a first r²SCAN+U run were in our DFT code. The final run began from the first one's filling, and was free to descend from it to a nearby lower state. It did so, to a filling with less symmetry.", "Our comparisons with measurement were made on an earlier build, with other PAW data, and haven't been repeated on this one."]}, "run_times": {"this_calculation": ["Our DFT code, r²SCAN+U ground state and band edges, after a search of 4f occupations in PBEsol+U (40 atoms, 2×2×2 k-mesh, spin-polarised): 26 min on 32 vCPUs (AMD EPYC).", "Our DFT code, r²SCAN+U ground state and band edges, from the first run's 4f occupations (40 atoms, 2×2×2 k-mesh, spin-polarised): 8.2 min on 16 vCPUs (Intel Xeon).", "Together these used 16 vCPU-hours."]}}